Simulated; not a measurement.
{"formula": "Mg2CdZn2Te5", "space_group": "I-4m2", "property": "point defect", "of": {"defect": "N on Te's site", "site": ["Te", "2c", 0, 0.5, 0.25]}, "method": {"name": "r²SCAN+rVV10 supercell at one k-point, searched from several starting structures in PBEsol, corrected for its size, and set against HSE06's band edges", "program": "VASP 6.6.1, with our DFT code for the band edges and the permittivity, and pydefect 0.10.1 for the correction", "known_error": "Twenty-four acceptors' levels were 0.26 eV from measured ones on average, and mostly too deep; formation energies were 0.5 eV off for Schottky and Frenkel pairs, nearly all in halides, and a like calculation of neutral oxygen vacancies was 0.8 eV off."}, "notes": ["Only the nearest neighbours are listed, so longer bonds may be left out.", "The remaining notes are on the crystal's structure and ground state.", "The gap in r²SCAN+rVV10 is typically 20 to 30% too narrow, by our tests.", "With spin–orbit coupling a gap in r²SCAN+rVV10 is usually too narrow, so it needn't be nearer the real one than the gap without."], "caution": "Some of these results are doubtful; see the notes after them.", "structure": {"cell": {"a": 4.446, "c": 31.845}, "sites": [["Mg", "4e", 0, 0, 0.1979], ["Cd", "2a", 0, 0, 0], ["Zn", "4e", 0, 0, 0.4005], ["Te", "2c", 0, 0.5, 0.25], ["Te", "4f", 0, 0.5, 0.0538], ["Te", "4f", 0, 0.5, 0.6456]], "relaxed_in": "r²SCAN+rVV10", "starting_structure": "a calculated one, made by putting other elements into a structure from the Materials Project or the Crystallography Open Database and relaxing it with the learned potential PET-OMat"}, "values": {"host_band_gap_eV": 2.33, "stable_charges": [0, -1], "transition_levels": [{"charges": "0/-1", "above_valence_band_eV": 0.12, "below_conduction_band_eV": 2.21, "kind": "shallow acceptor"}], "formation_energy_with_fermi_level_at_valence_band_top_eV": {"0": 2.16, "-1": 2.28}, "formation_energy_with_fermi_level_in_mid_gap_eV": 1.11, "growth_for_these_energies": {"favours_the_defect": "most", "chemical_potentials_from_elements_at_0_K_eV": {"N": -1.03, "Te": -1.03}, "in_equilibrium_with": ["the phases into which the crystal would decompose, in its place", "elemental Cd", "N₂ gas at 1000 K and 1 bar", "solid MgTe from the Materials Project", "solid ZnTe from the Materials Project"]}}, "ground_state": {"method": "r²SCAN+rVV10", "program": "our DFT code", "energy_above_hull_meV_per_atom": 15, "magnetic_order": "none"}, "notes_on_the_results": {"notes": ["Charges from +1 to −1 were calculated, in a supercell of 50 atoms whose images lie 9.9 Å apart. There, at one mean-value k-point, away from Γ, VASP relaxed ten defect structures with PBEsol, and then, with r²SCAN+rVV10, the best at each charge that the defect held. A relaxation stops, often at its first step in the second functional, once it is predicted to gain under 4 meV more in the first or 8 meV in the second, and that gain is counted. One that runs out of steps may have up to 50 meV left. The size correction (after Kumagai and Oba) uses a static permittivity of 8.8 to 9.2 by axis. Of three sites it is on the one that is lowest at a charge of −1, by 0.49 and 1.26 eV in PBEsol. Its other charges were started only there, and on another site its levels may differ.", "Aligned by the mean electrostatic potential, HSE06's valence-band top lies 0.26 eV below r²SCAN+rVV10's, and its conduction-band bottom 0.16 eV above r²SCAN+rVV10's, whose gap is 1.90 eV with the supercell's settings. These values leave out spin–orbit coupling, which narrows the ground state's gap by 0.26 eV. Unless it is said below, a deep level stays put while those edges move, so its depth changes by that edge's shift.", "The level (0/−1) is shallow: no deeper state of its hole was found by a search that began in PBEsol, and a hydrogen-like model with a calculated band mass of 0.7 free-electron masses binds it by roughly 0.12 eV.", "At a charge of −1, it has 4 Mg at 2.04 Å, where Te had 4 Mg at 2.77 Å, and 4 Mg atoms have moved 0.7 Å towards the defect's site.", "These energies put the crystal 15 meV per atom above its competing phases of other formulas, which is within the functional's error, so it is taken as level with them, which narrows the chemical potentials' range or fixes them.", "With the Fermi level at the valence-band top, the formation energy is 3.36 eV at a charge of +1. By these runs that charge is never stable, and in a larger cell the defect may not keep it.", "N₂ is taken as no richer than at 1000 K and 1 bar, and all else is at 0 K. With the Fermi level less than 0.05 eV below the conduction-band bottom its energy is below zero, so it would form until it had pushed the Fermi level back."]}, "run_times": {"this_property": ["Our DFT code, r²SCAN single point, 2 runs (10 atoms): 8 s (25 k-points) and 16 s (144 k-points) on 4 vCPUs (AMD EPYC).", "Our DFT code, r²SCAN single point with band energies, 5 runs (10 atoms): from 8 s (25 k-points, bands at 6 k-points) to 22 s (25 k-points, bands at 49 k-points) on 4 vCPUs (AMD EPYC), summing to 61 s.", "Our DFT code, HSE06 single point with band energies (10 atoms, 25 k-points, bands at 1 k-point): 42 s on 16 vCPUs (AMD EPYC).", "Our DFT code, r²SCAN DFPT Γ-point phonons, permittivity and Born charges with their ground state (10 atoms, 49 k-points, 200-point k-mesh for the density and further k-points of its own for the field's response): 72 s on 16 vCPUs (AMD EPYC).", "pydefect, finite-size charge corrections, 15 runs: 2 to 3 s each on 4 vCPUs (AMD EPYC), summing to 37 s.", "Its runs, timed or not, include those on the perfect crystal, and any on an element, but not those behind its hull of competing phases."]}}